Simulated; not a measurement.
{"formula": "FeVSe3", "space_group": "P2_1", "property": "orbital make-up of the electronic states", "method": {"name": "r²SCAN+rVV10, with Löwdin's projections of the states", "program": "our DFT code", "known_error": "In our tests on 61 crystals, our DFT code and VASP agreed within 0.05 eV on a centre and 1 point on a share nine times in ten, but another choice of orbitals often changes a share by 10 to 60% of itself, and typically moves a centre by 0.1 eV, or by 0.3 for an early metal's d and 0.7 for a metal's p."}, "notes": ["Our DFT code projects the states on free atoms' orbitals, made orthogonal by Löwdin's method, and our own script averages over energy, so counts and shares are approximate.", "A shell's centre is the mean energy of the middle 80% of its filled states, over all its element's atoms, and its marks are the means around their 10% and 90% points. Its count includes its share of the bonds, so a formally empty shell has one too.", "Energies are from the valence-band top, and states are counted down to −12 eV, or −17 for V 3d and Se 4p. A shell may have gaps between its marks, so its centre is a mean and needn't be a level. Weight in a distant band can pull a mark far out, and the centre too.", "The shares of the highest filled and the lowest empty state are means over any states that are degenerate with them. Those within 0.3 eV can differ, since a flatter band nearby can outweigh that state.", "The rest of the states lies in shells that aren't named, such as most elements' outer s, or in no orbital, as between the atoms. Most metals' empty p shells aren't projected on, so their neighbours' counts and shares take in part of that weight.", "These states are calculated without spin–orbit coupling, which would split Se 4p.", "The remaining notes are on the crystal's structure and ground state.", "r²SCAN's large moments can open a gap in a chalcogenide or pnictide of Fe, Co or Ni that is really a metal, as FeSe is, though a real gap may also be over twice as wide.", "r²SCAN+rVV10 can choose the wrong magnetic order, or give one to a crystal that really has none."], "structure": {"cell": {"a": 3.679, "b": 5.993, "c": 9.835, "beta": 99.27}, "sites": [["Fe", "2a", 0.1072, 0, 0.2372], ["V", "2a", 0.3094, 0.8736, 0.6708], ["Se", "2a", 0.1247, 0.6095, 0.2279], ["Se", "2a", 0.2433, 0.1615, 0.4585], ["Se", "2a", 0.4442, 0.6446, 0.885]], "relaxed_in": "r²SCAN+rVV10", "starting_structure": "a calculated one from the Alexandria database"}, "values": {"filled_shells": {"Fe 3d": {"electrons_per_atom": 6.3, "centre_eV": -3.6, "lower_mark_eV": -5.0, "upper_mark_eV": -1.0}, "V 3d": {"electrons_per_atom": 3.7, "centre_eV": -1.74, "lower_mark_eV": -4.7, "upper_mark_eV": -0.2}, "Se 4p": {"electrons_per_atom": 4.6, "centre_eV": -2.91, "lower_mark_eV": -5.0, "upper_mark_eV": -0.9}}, "shares_within_0.3_eV_of_the_valence_band_top_percent": {"V 3d": 49, "Se 4p": 37, "Fe 3d": 11, "the rest": 3}, "shares_within_0.3_eV_of_the_conduction_band_bottom_percent": {"V 3d": 54, "Fe 3d": 27, "Se 4p": 15, "the rest": 3}, "shares_of_the_highest_filled_state_percent": {"V 3d": 57, "Se 4p": 33, "Fe 3d": 8, "the rest": 2}, "shares_of_the_lowest_empty_state_percent": {"V 3d": 58, "Fe 3d": 27, "Se 4p": 11, "the rest": 3}}, "ground_state": {"method": "r²SCAN+rVV10", "program": "our DFT code", "energy_above_hull_meV_per_atom": 71, "magnetic_order": "antiferromagnetic"}, "notes_on_the_results": {"notes": ["The remaining notes are on the crystal's structure and ground state.", "The crystal's relaxation began in space group Ama2 with 10 atoms in the primitive cell, and didn't keep that symmetry."]}, "run_times": {"this_property": ["Our DFT code, r²SCAN+rVV10 single point with density of states (20 atoms, 60 k-points, 480-point k-mesh for the density of states, spin-polarised): 15 min on 16 vCPUs (Intel Xeon)."]}}